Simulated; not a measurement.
{"formula": "AgPdF4", "space_group": "C2/m", "property": "lattice thermal conductivity", "of": {"temperature_K": 300}, "method": {"name": "the phonons' Boltzmann equation with three-phonon, four-phonon and isotope scattering but none by spins, and wave-like tunnelling between branches, on forces from r²SCAN", "program": "The DFT code, phono3py 4.13 and FourPhonon 1.3, with our own scripts for the force constants", "known_error": "In our test of r²SCAN near 300 K on 7 crystals with such strongly damped phonons, it was typically a factor of 1.4 from the measured value, and mostly too low. None of those was a metal or a magnet, or held hydrogen."}, "notes": ["The crystal is taken as perfectly ordered, and any mixing of its elements on one kind of site, as in a solid solution, would usually lower the conductivity, and greatly if their masses differ widely.", "The conductivity is a mean over directions, for the perfect lattice as it is at 0 K, whether or not that survives to this temperature.", "The strongest bonds set the cubic forces' share, which says little of a loosely held atom.", "The carriers' medians are weighted by the heat that each mode carries, and that of the free path needn't be the product of the other two. These medians follow whichever modes still carry the heat, so more scattering can raise them.", "The carriers' speed along a direction is only its part that way, and the figures that name no direction are of the mean.", "Branches are counted from the lowest at each wavevector.", "The phonons' mesh has 2,142 wavevectors, and a listed mode's share of the heat is that of all its equivalent wavevectors together. The modes nearest Γ also stand for the longer waves that the mesh misses, so their shares, and those of the lowest frequencies, depend on the mesh. The four-phonon rates are sampled at random, so the lifetime and share of a mode that is scattered mostly that way can be far off.", "Tunnelling between branches is in the conductivity, and is left out of the shares of the heat and of the medians.", "An element's sites are numbered in the order in which the structure lists them.", "The heat capacity and the diffusivity too are the vibrations' alone.", "Wavevectors q are in the reciprocal axes of the conventional cell.", "The remaining notes are on the crystal's structure and ground state.", "r²SCAN can choose the wrong magnetic order, or give one to a crystal that really has none."], "caution": "Some of these results are doubtful; see the notes after them.", "structure": {"cell": {"a": 7.302, "b": 7.211, "c": 3.362, "beta": 91.05}, "sites": [["Ag", "2a", 0, 0, 0], ["Pd", "2d", 0, 0.5, 0.5], ["F", "4h", 0, 0.2284, 0.5], ["F", "4i", 0.324, 0, 0.0283]], "relaxed_in": "r²SCAN", "starting_structure": "a calculated one, made by putting other elements into a structure from the Materials Project or the Crystallography Open Database and relaxing it with the learned potential PET-OMat"}, "values": {"conductivity_W_per_m_K": 2.1, "conductivity_by_axis_W_per_m_K": {"a": 1.2, "b": 1.9, "c": 3.2}, "isotopically_pure_conductivity_W_per_m_K": 2.1, "conductivity_in_100_nm_grains_W_per_m_K": 2.0, "conductivity_by_axis_within_one_100_nm_grain_W_per_m_K": {"a": 1.1, "b": 1.8, "c": 2.9}, "frequency_below_which_heat_is_carried_in_100_nm_grains_cm-1": {"50%": 54, "90%": 215}, "percent_of_heat_by_the_lowest_three_branches_in_100_nm_grains": 59, "lattice_thermal_diffusivity_mm2_per_s": 0.86, "isochoric_heat_capacity_MJ_per_m3_K": 2.49, "heat_carriers": {"median_free_path_nm": 4.4, "median_speed_km_per_s": 2.2, "median_lifetime_ps": 2.1, "percent_of_heat_capacity_that_carries_half_the_heat": 4.2}, "heat_carriers_along_the_best_direction": {"median_speed_km_per_s": 1.9, "median_lifetime_ps": 1.9, "percent_of_heat_capacity_that_carries_half_the_heat": 3.2}, "heat_carriers_along_the_worst_direction": {"median_speed_km_per_s": 2.0, "median_lifetime_ps": 3.1, "percent_of_heat_capacity_that_carries_half_the_heat": 0.66}, "frequency_below_which_heat_is_carried_cm-1": {"50%": 50, "90%": 202}, "percent_of_heat_by_frequency_cm-1": {"0 to 50": 50, "50 to 100": 29, "100 to 150": 7, "150 to 200": 3, "200 to 250": 4, "250 to 300": 3, "over 300": 3}, "percent_of_heat_by_branch": {"1": 26, "2": 26, "3": 7, "4": 17, "5": 5, "6": 3, "7 to 18": 16}, "modes_that_carry_the_most_heat": [{"branch": 4, "at": "q = (0, 0, 1/17)", "equivalent_wavevectors": 2, "frequency_cm-1": 28, "speed_km_per_s": 4.6, "lifetime_ps": 18, "percent_of_heat": 1.8}, {"branch": 4, "at": "q = (0, 1/9, 1/17)", "equivalent_wavevectors": 4, "frequency_cm-1": 37, "speed_km_per_s": 4.6, "lifetime_ps": 5.9, "percent_of_heat": 1.0}, {"branch": 4, "at": "q = (1/7, 1/9, −1/17)", "equivalent_wavevectors": 4, "frequency_cm-1": 38, "speed_km_per_s": 4.3, "lifetime_ps": 6.1, "percent_of_heat": 0.8}, {"branch": 4, "at": "q = (1/7, 0, 0)", "equivalent_wavevectors": 2, "frequency_cm-1": 25, "speed_km_per_s": 3.8, "lifetime_ps": 9.3, "percent_of_heat": 0.7}, {"branch": 2, "at": "q = (0, 0, 1/17)", "equivalent_wavevectors": 2, "frequency_cm-1": 12, "speed_km_per_s": 2.0, "lifetime_ps": 37, "percent_of_heat": 0.7}, {"branch": 4, "at": "q = (1/7, 0, −1/17)", "equivalent_wavevectors": 2, "frequency_cm-1": 31, "speed_km_per_s": 3.8, "lifetime_ps": 11, "percent_of_heat": 0.7}, {"branch": 1, "at": "q = (1/7, 1/9, 0)", "equivalent_wavevectors": 4, "frequency_cm-1": 11, "speed_km_per_s": 1.7, "lifetime_ps": 28, "percent_of_heat": 0.7}, {"branch": 4, "at": "q = (1/7, 1/9, 1/17)", "equivalent_wavevectors": 4, "frequency_cm-1": 40, "speed_km_per_s": 4.2, "lifetime_ps": 5.2, "percent_of_heat": 0.6}], "heat_capacity_weighted_anharmonic_linewidth_percent_of_frequency": 7.2, "cubic_forces_at_classical_thermal_displacements_percent_of_harmonic": 23, "four_phonon_percent_of_heat_carrying_phonons_scattering": 21, "tunnelling_percent_of_conductivity": 15}, "ground_state": {"method": "r²SCAN", "program": "dft", "energy_above_hull_meV_per_atom": 31, "magnetic_order": "antiferromagnetic"}, "notes_on_the_results": {"notes": ["The force constants were fitted to the forces in 118 randomly displaced supercells, without the long-range forces of Born charges, which couldn't be calculated.", "The forces are those of the antiferromagnetic state that was calculated, at 0 K. Its spins then have less symmetry than the crystal, so the fit averages the force constants over their domains, and misses the harmonic forces by 2.8%. Heat that the spins carry is left out, and so is their scattering of phonons. That scattering would lower the lattice's part, above all where the spins are disordered. In our test at 300 K, MnF₂, MnO and MnTe, and NiO and Fe₂O₃ with a U, came out at 0.7 to 1.4 times their measured conductivities, but Cr₂O₃ at 3.4 times.", "The conductivity would be 32% higher without four-phonon scattering, and 4% lower in the relaxation-time approximation.", "Our own correction for the longest sound waves, which phono3py's mesh samples poorly, gives 5% of the conductivity.", "The grains' walls are taken to scatter every phonon. The conductivity in grains includes 0.31 W/(m K) of tunnelling, which was calculated again with the walls' scattering added to the modes' widths. The values by axis within one grain include tunnelling.", "Tunnelling isn't calculated again for the mean values without four-phonon scattering and with one isotope of each element, but is held at 0.31 W/(m K).", "By the fitted force constants, the lowest optical mode at Γ is 19 cm⁻¹, with 100% of its kinetic energy on F (61% on F1 and 39% on F2); and the lowest mode of the waves that double the cell, at q = (1, 0, 1/2), is 18 cm⁻¹, with 62% of its kinetic energy on Ag and 38% on F (21% on F1 and 17% on F2). Under 40 cm⁻¹ the fit can be off by tens of cm⁻¹, and can hide a weak instability. A mode can be low because its atoms are heavy, so these shares needn't show which atom is held most loosely. But a separate calculation by frozen waves gave 8 cm⁻¹ for the lowest mode of the waves that double the cell. So at least one of the two calculations is off there, and the conductivity may be too.", "At 300 K its phonons are strongly damped. Heat then also shifts their frequencies, which is left out, and can change the value by a third or more.", "The fitted force constants give no imaginary phonon.", "Its harmonic spectrum, by frozen waves, leaves it unsettled whether any mode is imaginary.", "The remaining notes are on the crystal's structure and ground state.", "Another structure of this formula, one from Alexandria in space group P2_1/c, lies 19 meV per atom below the crystal.", "Without a U, the gap in r²SCAN of a compound with moments on an open d shell can be several times too narrow."]}, "run_times": {"this_property": ["Drawing of randomly displaced supercells: 2 s on 4 vCPUs (AMD EPYC).", "r²SCAN single point, 122 runs (spin-polarised): from 18 s (36 atoms, 24 k-points) to 2.7 min (60 atoms, 72 k-points) on 16 vCPUs (AMD EPYC), summing to 96 min.", "PBEsol+U single point, 8 runs (12 atoms, spin-polarised): from 8 s (36 k-points, light settings) to 20 s (60 k-points) on 4 vCPUs (AMD EPYC), summing to 1.8 min.", "PBEsol+U single point (12 atoms, 288 k-points, spin-polarised): 18 s on 16 vCPUs (AMD EPYC).", "PBEsol+U search for the lowest filling of the orbitals, 2 runs (12 atoms, 18 k-points, spin-polarised, light settings): 6 to 11 s each on 4 vCPUs (AMD EPYC).", "PBEsol+U relaxation, 2 runs (12 atoms, spin-polarised): 22 s (216 k-points, 2 steps) and 33 s (120 k-points, 9 steps) on 16 vCPUs (AMD EPYC).", "PBEsol+U single point with band energies, 2 runs (12 atoms, 216 k-points, spin-polarised): 13 s (bands at 31 k-points) and 29 s (bands at 373 k-points) on 16 vCPUs (AMD EPYC).", "phono3py and FourPhonon, phonon Boltzmann transport with three-phonon scattering and randomly sampled four-phonon processes, after a fit of force constants to given forces (6 atoms, 2,142 three-phonon q-points): 8.4 min on 16 vCPUs (AMD EPYC).", "Together these used 29 vCPU-hours."]}}